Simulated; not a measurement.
{"fragment": "H", "formula": "H", "covered_by": "Me-amd*, 5 in the cell, or 3.0 a nm²", "abbreviations": {"Me-amd": "N,N'-dimethylacetamidinate, C4H9N2"}, "face": "NiAl(110)", "about": "Part of a network of reactions for the thermal atomic layer deposition of NiAl on itself. The slab was cut from the crystal at rev-vdW-DF2's lattice (a = 2.881 Å), and is 6.2 Å thick, with its lowest 50% of atoms held and Al and Ni outermost. In rev-vdW-DF2 it had the lowest surface energy of 8 endings of 5 low-index faces that aren't polar, each in its smallest cell, at chemical potentials midway between those of the film's equilibria with its two neighbouring solids. In rev-vdW-DF2's tests of this slab with Cl, CO and an adatom, a finer k-mesh than the energies' moved an energy of adsorption by up to 0.02 eV (1.2%), a wider cell (where the site was the same) by 0.01 eV (1.1%), and more held layers by 0.04 eV (2.9%), where the percentages are of those energies' mean size.", "method": "Plane-wave PAW DFT in our DFT code. rev-vdW-DF2 made the structures and vibrations, from starts that learned potentials proposed, and r²SCAN+rVV10, optB88-vdW and RPBE are single points on those structures. optB88-vdW is close kin to rev-vdW-DF2, so their agreement shows little. RPBE has no dispersion, so it binds large fragments too weakly, to the slab and to each other. A star marks what is adsorbed. Energies are electronic, with no zero-point energy unless they say so. PET-MAD ran with D3 dispersion. The slab is Al56Ni56, with its lowest 56 atoms held, in a cell of 1.64 nm² by 25 Å, with a dipole correction. Its k-mesh is 2×2 shifted for structures and 3×3 for energies, which are extrapolated from a Gaussian smearing of 0.2 eV. Each energy had a search for lower electronic states. rev-vdW-DF2's also tested for a magnet, and the other methods have spin only where it found one. In a bond or a structure the slab's atoms are marked (s) and the layer's (l), and z is from the slab's highest atom under the layer alone. Atoms count as bonded within 1.22 times the sum of their covalent radii plus 0.1 Å, and hollows of different stacking aren't told apart. Wavenumbers are with the slab held still, so by the reduced mass the stretch of a bond to one of its atoms is too low, by up to about half where that atom is much the lighter. The layer is held still too, so the stretch of a heavy atom's bond to one of its light atoms can be several times too low. The layer's copies are spectators, and whatever the equation names is added to them. Every structure has that same count, which stay whole on the slab but are arranged anew, and its energy is taken against the layer alone, as its own search arranged it, which needn't be the lowest way. What is added can squeeze the spectators into the rest of a small cell, which can cost more than on a wide face at this coverage. Only a metal atom that is added, bare or in a complex, may bond to spectators, and not if one of its ligands is their like. Any other bond to one counts as another species, and so as another step. Whether such a layer would form, or last at a process's temperature, isn't tested here.", "the_layer_alone_in_rev-vdW-DF2": {"copies_by_their_bonds": {"N to 1 Al (×2)": 3, "N to 1 Al; N to 1 Ni": 2}}, "known_errors": ["Against 9 binding energies of H, O and small molecules on Ru, Rh and Ir, derived from measurements, the mean absolute error was 0.33 eV (29% of the mean size) in rev-vdW-DF2, 0.49 (43%) in r²SCAN+rVV10, 0.33 (29%) in optB88-vdW and 0.29 (25%) in RPBE. In rev-vdW-DF2, all of them were too strong. RPBE's error is mostly that of NH₃ and two alkanes, which it binds too weakly or not at all. In rev-vdW-DF2, 7 differences between them of over 0.2 eV (0.61 on average) were 25% off, and 100% had the right sign. So rev-vdW-DF2 missed our pass mark (0.2 eV and 25%, with differences under 50% off and 85% right in sign). Trends between faces are barely tested. No measured case had a halogen, a precursor or a large ligand, or was on Mo or a compound.", "That check is of clean faces. Among spectators only two values were checked, water's binding among O on Ru and CO's barrier to burning among O on Rh (with 0.44 of a layer, against the measured 0.5), and the mean absolute error was 0.18 eV (20% of the mean size) in rev-vdW-DF2, 0.33 (37%) in r²SCAN+rVV10, 0.18 (21%) in optB88-vdW and 0.27 (30%) in RPBE. These are too few for a pass.", "A lower arrangement may exist. A fragment that is no step's reactant has seldom had such a start.", "Of 161 random states and tops on covered faces, a search twice as long from another seed found one lower by over 0.1 eV for 29 (18%), by 1.12 eV at most, and only a higher one for 25. It found one for 1 of the 2 that had none.", "In 14 random cases with no spin in the narrower cells, VASP's r²SCAN+rVV10 gave the saddles' heights over their two ends within 0.008 eV of this program's on average (1.0% of their mean size), and 0.04 eV at worst."], "search": "The learned potential PET-MAD relaxed 70 starts, and then 32 changes to the lowest. Some were set aside, as a spectator broke up (8 starts); it bonded to a spectator (2 starts). Another learned potential relaxed the lowest again. DFT relaxed 4 of the proposed structures.", "reaction": "0.5 H2(g) → H*", "its_energy_eV": {"covered": {"rev-vdW-DF2": -0.42, "r²SCAN+rVV10": -0.59, "optB88-vdW": -0.37, "RPBE": -0.23, "range": "0.36 eV, 89% of their mean size (0.22 eV without RPBE)", "signs": "agree"}, "clean": {"rev-vdW-DF2": -0.31, "r²SCAN+rVV10": -0.45, "optB88-vdW": -0.25, "RPBE": -0.18}}, "rise_from_the_clean_face_eV": {"rev-vdW-DF2": -0.12, "r²SCAN+rVV10": -0.14, "optB88-vdW": -0.12, "RPBE": -0.06, "range": "0.08 eV, 73% of their mean size (0.02 eV without RPBE)", "signs": "agree"}, "in_rev-vdW-DF2": {"bonded": "H to 2 Ni", "bonded_on_the_clean_face": "H to 1 Al and 2 Ni", "bonds_to_the_slab_Å": {"H1–Ni(s)": [1.66, 1.69]}, "bader_charge_e": -0.4, "work_function_eV": {"the_layer_alone": 2.57, "with_it": 2.56}, "wavenumbers_cm-1": "464 1029 1212", "to_the_nearest_spectators_Å": ["H1–N(l) 2.73", "H1–N(l) 2.75", "H1–H(l) 2.83"], "structure_Å": "H1 0.00 0.00 0.45; Ni(s) -1.03 -0.82 -0.55; Ni(s) 1.15 0.69 -0.58; N(l) 1.52 -1.72 1.94; N(l) -1.07 2.09 1.88; H(l) -1.93 -1.10 2.21"}, "notes": ["Some of the clean face's values are from a cell of another width."], "run_times": ["a search for a fragment's layers with the learned potential PET-MAD (232 atoms): 5,653 s on 16 vCPUs (AMD EPYC).", "anneals by molecular dynamics, and relaxations with a learned potential, and not DFT (187 atoms): 115 s on one shared H100.", "relaxations with a learned potential, and not DFT, 2 runs (187 to 188 atoms): 2 to 3 s each on one shared H100.", "rev-vdW-DF2 relaxation of a slab in our DFT code, 8 runs (187 to 188 atoms): 367 to 1,110 s each on 16 vCPUs (AMD EPYC, Intel Xeon).", "rev-vdW-DF2 single point on a slab in our DFT code, with a search for lower electronic states, 4 runs (187 to 188 atoms): 85 to 966 s each on 16 vCPUs (AMD EPYC, Intel Xeon).", "a search for a fragment's poses with the learned potential PET-MAD (113 atoms): 78 s on 16 vCPUs (Intel Xeon).", "a search for a fragment's poses among spectators with the learned potential PET-MAD (188 atoms): 1,004 s on 16 vCPUs (AMD EPYC).", "r²SCAN+rVV10 single point on a slab in our DFT code, with a search for lower electronic states, 2 runs (187 to 188 atoms): 417 to 546 s each on 16 vCPUs (AMD EPYC, Intel Xeon).", "optB88-vdW single point on a slab in our DFT code, with a search for lower electronic states, 2 runs (187 to 188 atoms): 108 to 281 s each on 16 vCPUs (AMD EPYC, Intel Xeon).", "RPBE single point on a slab in our DFT code, with a search for lower electronic states, 2 runs (187 to 188 atoms): 101 to 147 s each on 16 vCPUs (AMD EPYC, Intel Xeon).", "rev-vdW-DF2 force constants of an adsorbate by finite differences in our DFT code (188 atoms): 245 s on 16 vCPUs (Intel Xeon)."]}